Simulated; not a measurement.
{"formula": "Cd4P2I3", "space_group": "Pbca", "property": "relaxed structure and ground state", "method": {"name": "revPBE+D3", "program": "dft", "in_general": "The crystal is relaxed with density functional theory in a plane-wave PAW code, using revPBE+D3, with spin. That is revPBE, a GGA functional, with the D3(BJ) correction for dispersion forces. DFT starts from a learned potential's guess (PET-MAD or PET-OMat) where that lies near the starting structure, and from the starting structure too where the guess goes far. A few collinear magnetic orders are tried wherever a moment survives, and the relaxation keeps the starting symmetry unless such an order lowers it. All this is at 0 K, for perfectly ordered crystals, without zero-point energy, spin–orbit coupling or a Hubbard U.", "caveats": ["Spin–orbit coupling, which is left out, may narrow this gap. In our tests on 207 iodides, pooled over methods from PBE and r²SCAN to hybrids and G₀W₀, it took 0.2 eV off the gap in the median, and up to 0.5."]}, "structure": {"cell": {"a": 12.537, "b": 12.804, "c": 12.61}, "sites": [["Cd", "8c", 0.042, 0.2139, 0.0708], ["Cd", "8c", 0.0874, 0.0621, 0.791], ["Cd", "8c", 0.0958, 0.515, 0.9265], ["Cd", "8c", 0.2025, 0.5903, 0.5798], ["P", "8c", 0.0544, 0.5466, 0.4519], ["P", "8c", 0.0952, 0.102, 0.5965], ["I", "8c", 0.0629, 0.7511, 0.6754], ["I", "8c", 0.1868, 0.0816, 0.2442], ["I", "8c", 0.2468, 0.6833, 0.9267]], "relaxed_in": "revPBE+D3", "starting_structure": "a measured one from the Crystallography Open Database", "before_relaxation": {"space_group": "Pbca", "cell": {"a": 12.654, "b": 12.89, "c": 12.725}, "sites": [["Cd", "8c", 0.041, 0.2146, 0.0735], ["Cd", "8c", 0.0881, 0.0579, 0.7902], ["Cd", "8c", 0.0947, 0.5178, 0.9304], ["Cd", "8c", 0.2032, 0.5928, 0.5745], ["P", "8c", 0.0531, 0.5476, 0.452], ["P", "8c", 0.0964, 0.102, 0.5982], ["I", "8c", 0.0631, 0.7485, 0.676], ["I", "8c", 0.1828, 0.0748, 0.247], ["I", "8c", 0.2471, 0.6812, 0.9296]]}}, "values": {"volume_Å3_per_atom": 28.12, "density_g_per_cm3": 5.86, "formation_energy_eV_per_atom": -0.304, "band_gap_eV": 1.68, "least_direct_gap_eV": 1.68, "magnetic_order": "none"}, "measured": ["Measured at an unlisted temperature: a = 12.654 Å, b = 12.890 Å and c = 12.725 Å (Rebbah et al., Acta Crystallographica B, 1980; COD 1001135). The relaxed volume is 2.5% smaller. In the measured cell, the relaxed fractional coordinates put every atom within 0.11 Å of its measured place."], "notes_on_the_results": {"notes": ["Relaxed Cd₄P₂I₃: space group Pbca, 72 atoms in the primitive cell, 28.12 Å³ per atom, 5.86 g/cm³", "Neighbours: Cd1 has 2 P at 2.47 and 2.48 Å (166° apart) and 4 I at 3.23 to 3.49 Å [1 more I at 3.85 Å]. Cd2 has 2 P at 2.49 and 2.51 Å (156° apart) and 3 I (1 at 3.10, 1 at 3.11 and 1 at 3.43 Å) [1 more I at 3.92 Å]. Cd3 has 2 P at 2.61 and 2.66 Å, 2 I at 2.85 and 2.87 Å and 1 Cd at 3.06 Å [CdP₂I₂ tetrahedron, angles 94 to 117°]. Cd4 has 2 P at 2.52 and 2.55 Å (143° apart), 3 I (1 at 2.96, 1 at 3.03 and 1 at 3.53 Å) and 1 Cd at 3.46 Å [1 more I at 4.05 Å]. P1 has 1 P at 2.18 Å and 3 Cd (1 at 2.48, 1 at 2.49 and 1 at 2.52 Å). P2 has 5 Cd at 2.47 to 2.66 Å. I1 has 4 Cd at 2.96 to 3.49 Å. I2 has 4 Cd at 2.85 to 3.43 Å. I3 has 4 Cd at 2.87 to 3.53 Å.", "Formation energy: −0.304 eV per atom, from hcp Cd (space group P6_3/mmc), black P (space group Cmce; measured enthalpies usually start from red P or else from white P, which lies higher) and solid I₂ (space group Cmce).", "Magnetism: no moments survive from a start with parallel spins.", "Band gap (revPBE+D3): 1.68 eV, direct, at Γ. Spin–orbit coupling, which is left out, may narrow this gap. In our tests on 207 iodides, pooled over methods from PBE and r²SCAN to hybrids and G₀W₀, it took 0.2 eV off the gap in the median, and up to 0.5."]}, "run_times": {"this_calculation": ["The learned potential PET-MAD, first guess at the structure, which DFT may not use (72 atoms): 16 s on 4 vCPUs (AMD EPYC).", "revPBE+D3 single point, 2 runs (72 atoms): 51 s (3×3×3 k-mesh) and 90 s (4 k-points, spin-polarised) on 16 vCPUs (Intel Xeon).", "revPBE+D3 relaxation (72 atoms, 4 k-points, 7 steps): 3.2 min on 16 vCPUs (Intel Xeon).", "revPBE+D3 single point with band energies, 2 runs (72 atoms, 8 k-points): 59 s (bands at 4 k-points) and 5.4 min (bands at 39 k-points) on 16 vCPUs (Intel Xeon).", "s-dftd3, D3 dispersion energies at several volumes (72 atoms): 2 s on 4 vCPUs (AMD EPYC).", "Together these used 3.2 vCPU-hours."]}}